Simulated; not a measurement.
{"formula": "CeBrCl3", "space_group": "C2/m", "property": "Bader charges", "method": {"name": "r²SCAN+rVV10, with Bader's analysis of the density", "program": "our DFT code", "known_error": "In our tests on over 100 crystals, our DFT code's and VASP's mean charges of an element differed by 0.01 e in the median, and by about 0.3 e at most, in perchlorates, where our DFT code's match a calculation with all the electrons."}, "notes": ["A Bader charge is not an oxidation state: in a salt it's usually smaller, and in an alloy it also counts how the atoms share the space.", "Our own script averages the atoms' charges, and gives any maximum of the density on a bond between two like atoms of a non-metal or metalloid to those atoms."], "caution": "The crystal's structure or ground state is in some doubt; see the notes after the results.", "structure": {"cell": {"a": 11.384, "b": 8.323, "c": 7.538, "beta": 131.14}, "sites": [["Ce", "4i", 0.2417, 0, 0.1123], ["Br", "4i", 0.4415, 0, 0.6565], ["Cl", "4i", 0.0634, 0, 0.259], ["Cl", "8j", 0.2342, 0.19, 0.7853]], "relaxed_in": "r²SCAN+rVV10", "starting_structure": "a calculated one from the Alexandria database"}, "values": {"mean_charges_e": {"Ce": 2.17, "Br": -0.46, "Cl": -0.57}, "mean_basin_volumes_Å3": {"Ce": 17.4, "Br": 32.9, "Cl": 28.0}}, "ground_state": {"method": "r²SCAN+rVV10", "program": "our DFT code", "energy_above_hull_meV_per_atom": 49, "magnetic_order": "none"}, "notes_on_the_results": {"notes": ["The remaining notes are on the crystal's structure and ground state.", "At its size, the gap in r²SCAN+rVV10 is typically 20 to 40% too narrow, by our tests, and can be under half the real one."]}, "run_times": {"this_property": ["Our DFT code, r²SCAN+rVV10 single point with Bader charges (10 atoms, 180 k-points): 50 s on 16 vCPUs (Intel Xeon)."]}}